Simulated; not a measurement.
{"formula": "Sr2Ga3Si", "space_group": "Fmmm", "property": "barrier to an atom's migration", "of": {"atom": "Ga", "mechanism": "interstitial", "path": "the easiest that leads in all three directions"}, "method": {"name": "r²SCAN in a supercell, on paths from nudged elastic bands in the learned potential PET-MAD", "program": "The DFT code, with UPET 0.3.1 and ASE 3.30 for the paths", "known_error": ""}, "notes": ["The barrier is the least energy, above the lowest form of one isolated interstitial, at which the hops that were found join into one network in three directions. The energy to make the interstitial, its binding to other defects, and zero-point motion are left out.", "The supercell has 96 atoms and repeats every 12.8 Å, with the crystal's lattice held. The interstitial is neutral, since the crystal is a metal.", "An element's sites are numbered in the order in which the structure lists them.", "The search follows a limited number of forms and hops, and can miss a lower path.", "Fixed settings of the search for hops, unless a run says otherwise: BFGS relaxes the defect's forms to 0.015 eV/Å or for 150 steps, whichever comes first. Each hop is first relaxed halfway along, in up to 5 of the roomiest ways past the atoms in between. Only hops that may bear on a barrier, and a few more, get a band, by one of those ways. Another way gets one only if its middle lies below that band's top, so a lower way can be missed. A band starts with 5 to 9 images between its ends, and has springs of 1 eV/Å² and the improved tangent. FIRE moves it to 0.3 eV/Å or for 25 steps, and then, with its top image climbing and looser limits for the others, to 0.04 eV/Å or for 80 steps. A band that passes a resting place is split there. A top image that hasn't settled is then moved on its own, by BFGS. A hop is given up if its ends relax to other places, if over 0.12 eV/Å is left on its top image, or if an atom jumps over 2.2 Å between images. In a larger cell BFGS relaxes each form and saddle to 0.01 eV/Å or for 110 steps, with a saddle kept from moving along its unstable mode, or along its band if none is found. It counts as lost there if its fastest atom's distance to one of its 4 nearest neighbours changes by over 0.3 Å. Any band still running 120 minutes into the search is stopped, and so is any relaxation at 180 minutes.", "Fixed settings of the denser bands in PET-MAD: up to 12 hops that still have no saddle, and may decide the easiest path or the barrier that was asked for, get such bands from two starts, and keep the lower. Those have 7 to 35 images between their ends, whatever number the run has set, and springs of 5 eV/Å². FIRE moves them whole for up to 250 steps, and only then do their top images climb, by BFGS. They are given up 220 minutes into the search, and in this potential the search's other two limits on time are 180 minutes longer than usual.", "Fixed settings of DFT's correction of a hop: it takes up to 10 quasi-Newton steps, which start from the potential's force constants and move no atom over 0.2 Å. They end once the next is predicted to change the energy by under 0.02 eV, or 0.06 after the last that is allowed, and that change is added. A saddle whose first forces reach 0.15 eV/Å (rms) is also tested by a step off it, if any step is left."], "caution": "Some of these results are doubtful; see the notes after them.", "structure": {"cell": {"a": 8.498, "b": 9.508, "c": 14.72}, "sites": [["Sr", "8f", 0.25, 0.25, 0.25], ["Sr", "8h", 0, 0.2465, 0], ["Ga", "8i", 0, 0, 0.3326], ["Ga", "16n", 0.249, 0, 0.0839], ["Si", "8i", 0, 0, 0.1671]], "relaxed_in": "r²SCAN", "starting_structure": "a calculated one from the Open Quantum Materials Database"}, "values": {"barrier_in_all_three_directions_eV": 1.04, "hops_calculated_in_DFT": [{"between": "form B and form B", "atoms_move_in_step": false, "atoms_move_by_Å": [2.49, 1.26, 1.26], "saddle_above_the_lowest_form_eV": 0.8}, {"between": "form A and form B", "atoms_move_by_Å": [3.12, 1.26], "saddle_above_the_lowest_form_eV": 0.93}, {"between": "form A and form A", "length_Å": 3.01, "direction": "along ⟨011⟩", "saddle_above_the_lowest_form_eV": 1.04}], "energy_above_the_lowest_form_eV": {"form A": 0.0, "form B": 0.02}, "neighbours_of_the_moving_atom": {"at_the_limiting_saddle": "2 Ga at 2.55 Å, 2 Si at 2.74 Å and 2 Sr at 2.77 Å", "nearest_other_atom_there": "Sr at 3.59 Å", "nearest_Ga_there_had_they_not_moved": "2.67 Å"}, "by_the_learned_potential_alone": {"barrier_in_all_three_directions_without_size_correction_eV": 0.81, "energies_along_the_limiting_hop_without_size_correction_eV": [0.0, 0.24, 0.63, 0.81, 0.64, 0.26, 0.01], "limiting_hop_bows_by_Å": 0.0}}, "ground_state": {"method": "r²SCAN", "program": "dft", "energy_above_hull_meV_per_atom": 0, "magnetic_order": "none"}, "notes_on_the_results": {"notes": ["The potential's own figures, the hops' lengths and the neighbours at the saddle come from structures that the learned potential PET-MAD relaxed and DFT didn't. The potential was trained on r²SCAN.", "As the potential relaxes it in this supercell, without DFT, the interstitial can rest in several forms. Form A is at (0.50, 0.34, 0.17), with 1 Si at 2.48 Å, 4 Ga at 2.69 to 2.93 Å and 3 Sr at 2.92 Å. Form B, which is 0.03 eV higher, is a pair of Ga atoms 2.55 Å apart, in place of one on a site of Ga2. Form C, which is 0.35 eV higher, is a pair of Ga atoms 2.48 Å apart, in place of one on a site of Ga1.", "For the saddle, DFT's energy is that of a structure which the potential relaxed and DFT didn't, since DFT's forces on it were already small. The path also needs 1 other kind of hop, with a lower saddle, which this calculation left to the potential.", "The barrier isn't corrected for the strain between the defect and its periodic copies, which is often worth 0.1 eV. The potential's correction, from a cell of 288 atoms (19.0 Å), wasn't applied, since not every form and saddle could be followed into that cell.", "On the potential's interstitial and saddle, r²SCAN found forces of 0.05 eV/Å (rms). Relaxing the interstitial in r²SCAN moved atoms by up to 0.09 Å. That took 1 step for the interstitial.", "Of 20 candidate hops, the potential has a finished band for 15. The search dropped 3 of the 20 beforehand, for lying over about 5 eV halfway or for sliding to another resting place. With no correction for the cell's size, it has the limiting hop's top at 0.81 eV. The lowest hops that this calculation left to the potential are one from form B to form B, in which 3 atoms move together, by 2.19, 1.26 and 1.26 Å, with its top at 0.52 eV; one from form B to form B, in which 3 atoms move, but not in step, by 3.31, 1.26 and 1.26 Å, at 0.60 eV; one from form A to form C, in which 2 atoms move together, by 2.01 and 1.24 Å, at 0.64 eV. Those with no finished band include one from form B to form B, in which 4 atoms move, by 2.76, 2.75, 1.28 and 1.26 Å, whose roughly relaxed middle lies at 1.10 eV.", "The easiest path, which crosses the crystal along b, takes 0.59 eV, by a calculation that rests partly on structures which only the potential relaxed.", "In the supercell the potential has 0.52 eV for the saddle that limits its own easiest path, and on the same structures, with no atom moved, a second potential, PET-OMat, has 0.62 eV."]}, "run_times": {"this_property": ["The learned potential PET-MAD, relaxations and nudged elastic bands for an interstitial's hops, then single points of the smaller cell in PET-OMat (97 atoms, at least 15 paths, minima and saddles relaxed again with 289 atoms): 4.6 h on 16 vCPUs (AMD EPYC).", "The learned potential PET-MAD, finite-difference Hessian to precondition DFT's steps, 5 runs (97 atoms): 84 s to 2.0 min each on 4 vCPUs (AMD EPYC), summing to 8.8 min.", "r²SCAN single point, 12 runs (97 atoms, 32 k-points): 3.5 to 8.1 min each on 16 vCPUs (Intel Xeon), summing to 65 min.", "Together these used 91 vCPU-hours."]}}